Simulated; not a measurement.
{"formula": "Sr4Ti3Nb2O15", "space_group": "R-3m", "property": "large polarons", "method": {"name": "r²SCAN, by Fröhlich's model and Feynman's solution of it, from the band masses, the Born charges and the vibrations at Γ", "program": "dft", "known_error": "In our tests on six simple semiconductors and halides, the electrons' coupling lay within 20% of the value that follows from measurements in five (listed by Devreese, arXiv:cond-mat/0004497) and was half of it in CuCl (whose measured phonon we took from memory), and holes, edges of d or f bands and compounds of Pb, Bi or Po weren't tested."}, "notes": ["Masses are in electron masses, at the polar phonons' energy from each band edge, and α is the Fröhlich coupling. The model leaves out short-range forces, which can trap a carrier whatever its α.", "Here k is in the reciprocal vectors of the cell that is given.", "The remaining notes are on the crystal's structure and ground state.", "The gap in r²SCAN is typically 20 to 30% too narrow, by our tests."], "caution": "Some of these results are doubtful; see the notes after them.", "structure": {"cell": {"a": 5.551, "c": 34.091}, "sites": [["Sr", "6c", 0, 0, 0.0988], ["Sr", "6c", 0, 0, 0.3013], ["Ti", "3a", 0, 0, 0], ["Ti", "6c", 0, 0, 0.4], ["Nb", "6c", 0, 0, 0.2001], ["O", "9d", 0.5, 0, 0.5], ["O", "18h", 0.1634, 0.8366, 0.2357], ["O", "18h", 0.1666, 0.8334, 0.0331]], "relaxed_in": "r²SCAN", "starting_structure": "a calculated one from the Materials Project"}, "values": {"electron_frohlich_coupling": null, "electron_polaron_binding_meV": null, "electron_polaron_mass_m_e": null, "hole_frohlich_coupling": null, "hole_polaron_binding_meV": null, "hole_polaron_mass_m_e": null, "mean_longitudinal_polar_phonon_meV": null}, "ground_state": {"method": "r²SCAN", "program": "dft", "energy_above_hull_meV_per_atom": 31, "magnetic_order": "none"}, "notes_on_the_results": {"notes": ["A vibration at Γ is imaginary, at 132i cm⁻¹, so the crystal would distort. That vibration's kinetic energy is 67% O, 20% Ti and 12% Nb.", "ε∞ is 5.62. What follows is for the undistorted crystal, and leaves out any vibration that stays imaginary with the long wave's own field. By the others, 1/ε∞ − 1/ε₀, as a mean over directions, is 0.185, which is over 1/ε∞, as it can be only in an unstable crystal. The longitudinal polar modes that screen most lie between 54 and 104 meV. Of all this, only ε∞ counts as a value.", "Electrons, at Γ: the conductivity mass is 0.59, and α uses ⟨√m⟩² = 0.73, over 3 bands. Summed over the polar modes, α is 2.00, and with a mean phonon of 87 meV the length √(ħ/2mω) is 7.8 Å. The polaron is bound by 178 meV, and its mass is 0.88. The bands' mixing, which is left out, would make the polaron heavier. By direction and band, the masses run from about 0.38 to 3.1 or more, so one mass stands for them only roughly. None of these numbers for the electrons counts as a value, since the crystal would distort.", "Holes, at the zone-boundary point k = (0, 0, 1.5): the conductivity mass is 2.0, and α uses ⟨√m⟩² = 2.6, over 3 bands. Summed over the polar modes, α is 3.75, and with a mean phonon of 87 meV the length √(ħ/2mω) is 4.2 Å. The polaron is bound by 342 meV, and its mass is 5.2. The bands' mixing, which is left out, would make the polaron heavier. By direction and band, the masses run from about 0.93 to 8.1 or more, so one mass stands for them only roughly. So heavy a carrier, with so short a length, may really be a small polaron, which this model doesn't describe. None of these numbers for the holes counts as a value, since the crystal would distort."]}, "run_times": {"this_property": ["r²SCAN DFPT Γ-point phonons, permittivity and Born charges with their ground state (24 atoms, 50 k-points, further k-points of its own for the field's response): 70 s on 16 vCPUs (AMD EPYC).", "r²SCAN single point with band energies, 2 runs (24 atoms, 32 k-points, bands at 56 k-points): 15 to 20 s each on 16 vCPUs (Intel Xeon).", "r²SCAN single point with band energies, 3 runs (24 atoms, 32 k-points): from 20 s (bands at 7 k-points) to 33 s (bands at 24 k-points) on 4 vCPUs (Intel Xeon), summing to 78 s.", "Together these used 33 vCPU-minutes."]}}